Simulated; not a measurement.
{"formula": "InAs", "space_group": "F-43m", "property": "point defect", "of": {"defect": "interstitial Fe"}, "method": {"name": "r²SCAN+rVV10 supercell at one k-point, searched from several starting structures in PBEsol, corrected for its size, and set against HSE06's band edges, with the energies of the states that are stable or nearly so from a larger supercell of 128 atoms", "program": "VASP 6.6.1, with our DFT code for the band edges and the permittivity, and pydefect 0.10.1 for the correction", "known_error": "Twenty-nine levels of Ti to Cu, nearly all in tetrahedral semiconductors, were 0.2 eV from measured ones on average, but both in gaps of over 3.5 eV were 0.8 too high; formation energies were 0.5 eV off for Schottky and Frenkel pairs, nearly all in halides, and a like calculation of neutral oxygen vacancies was 0.8 eV off; those tests had no larger supercell. This method failed a later check on impurities in Ge, which was that check's only host with a gap under 1 eV. It missed 7 of 21 measured levels, and we allowed at most a fifth. With each missed one put at a band edge, it was off by 24% of the gap on average, and a guess of mid-gap by 23%. That leaves out 9 more, which it hadn't settled or hadn't been run for."}, "notes": ["Charges from +4 to −2 were calculated, in a supercell of 54 atoms whose images lie 12.9 Å apart. There, at one mean-value k-point, away from Γ, VASP relaxed 41 defect structures with PBEsol, and then, with r²SCAN+rVV10, the best at each charge that the defect held. A relaxation stops, often at its first step in the second functional, once it is predicted to gain under 4 meV more in the first or 8 meV in the second, and that gain is counted. One that runs out of steps may have up to 50 meV left. The size correction (after Kumagai and Oba) uses a static permittivity of 14.9, from our DFT code's perturbation theory with r²SCAN. That functional gives this crystal a direct gap of only 0.15 eV, so the permittivity is a rough one, from a coarse k-mesh that avoids the points of high symmetry.", "Only its likeliest places were calculated, so a lower one may have been missed. Only the nearest neighbours are listed, so longer bonds may be left out."], "caution": "Some of these results are doubtful; see the notes after them.", "structure": {"cell": {"a": 6.082}, "sites": [["In", "4a", 0, 0, 0], ["As", "4c", 0.25, 0.25, 0.25]], "relaxed_in": "r²SCAN+rVV10", "starting_structure": "a measured one from the Crystallography Open Database"}, "values": {"host_band_gap_eV": 0.43, "stable_charges": [2, 1, 0], "further_charges_may_be_stable": true, "transition_levels": [{"charges": "+2/+1", "above_valence_band_eV": 0.41, "below_conduction_band_eV": 0.02}, {"charges": "+1/0", "above_valence_band_eV": null, "below_conduction_band_eV": null}], "formation_energy_with_fermi_level_at_valence_band_top_eV": {"+3": 1.44, "+2": 1.13, "+1": 1.54, "0": null}, "formation_energy_with_fermi_level_in_mid_gap_eV": 1.55, "growth_for_these_energies": {"favours_the_defect": "most", "chemical_potentials_from_elements_at_0_K_eV": {"Fe": 0.0}, "in_equilibrium_with": ["elemental Fe"]}, "unpaired_electrons": {"+2": 4, "+1": 3}}, "ground_state": {"method": "r²SCAN+rVV10", "program": "our DFT code", "energy_above_hull_meV_per_atom": 0, "magnetic_order": "none"}, "notes_on_the_results": {"notes": ["Aligned by the mean electrostatic potential, HSE06's valence-band top lies 0.14 eV below r²SCAN+rVV10's, and its conduction-band bottom 0.16 eV above r²SCAN+rVV10's, whose gap is 0.13 eV with the supercell's settings. Unless it is said below, a deep level stays put while those edges move, so its depth changes by that edge's shift.", "With r²SCAN+rVV10, VASP also relaxed the states that are stable or nearly so in a larger supercell, of 128 atoms whose images lie 17.2 Å apart, and corrected them likewise. That changed their energies by +0.07 eV at +2 and +0.06 eV at +1. The results include those changes, while the structures and any other state's energy are the first cell's. Counting from the valence-band top, the first cell alone gave (+2/+1) at 0.42 eV; (+1/0) not settled.", "The level (+1/0) isn't given: a further electron may well be held like the one before it, but this method can't show how deeply. It isn't known whether the defect can turn negative.", "At a charge of +2, with four unpaired electrons and 89% of the atoms' spin on one Fe, it has 4 As at 2.56 Å and 1 In at 3.08 Å. At a charge of +1, with three unpaired electrons and 95% of the atoms' spin on one Fe, it has 4 As at 2.55 to 2.63 Å and 2 In at 3.00 to 3.11 Å.", "Where Fe has a partly filled d or f shell, its levels are less sure, since r²SCAN misplaces such a shell. At a charge of +3 a state with three unpaired electrons lay lowest in PBEsol, but had some of its charge in a band. So the one that was kept, with five unpaired electrons, may be an excited state, and that charge more stable than it seems.", "These further numbers aren't settled. By r²SCAN+rVV10's own states, at +4, +3, +2, +1, 0, −1 and −2, (+1/0) lies 0.75 eV inside the conduction band.", "These numbers aren't settled, and are only for information. With the Fermi level at the valence-band top, the formation energy came out at 1.96 eV or less at a charge of 0. A bound isn't a run's energy, but that of the next charge with a weakly bound carrier added.", "With the Fermi level at the valence-band top, the formation energy is 4.06 eV at a charge of +4, 4.87 eV at −1 and 6.41 eV at −2. By these runs those charges are never stable, and in a larger cell the defect may not keep them.", "This defect has settled charges or levels only in r²SCAN+rVV10, so no other functional confirms them.", "Across a series of dopants between the atoms in this crystal, r²SCAN+rVV10 and HSE06 only partly agree on the trend of the levels that both give as values. Among 6 dopants, 15 pairs of those levels have the same charges and lie at least 5% of the gap apart in some functional, and both put 11 of these pairs in the same order. That leaves out any level that one of them doesn't settle, on which they may agree less. On whether a dopant can turn positive, negative, both or neither anywhere in the gap, they agree for 11 of the 11 whose stable charges both give. DD-RSH-CAM has too few of those levels to be compared.", "The remaining notes are on the crystal's structure and ground state.", "In r²SCAN+rVV10, a gap as narrow as this crystal's is often half the real one, or less."]}, "run_times": {"this_property": ["Our DFT code, r²SCAN single point, 2 runs (2 atoms): 2 s (6×6×6 k-mesh) and 6 s (9×9×9 k-mesh) on 4 vCPUs (AMD EPYC 9R45).", "Our DFT code, r²SCAN single point with band energies, 4 runs (2 atoms, 7×7×7 k-mesh): from 3 s (bands at 2 k-points) to 5 s (bands at 4 k-points) on 4 vCPUs, summing to 16 s.", "Our DFT code, HSE06 single point with band energies, 2 runs (2 atoms, 7×7×7 k-mesh): 5 s (bands at 1 k-point) and 17 s (bands at 2 k-points) on 16 vCPUs (AMD EPYC).", "Our DFT code, r²SCAN DFPT permittivity and Born charges with their ground state (2 atoms, 5×5×5 k-mesh): 16 s on 4 vCPUs (Intel Xeon Platinum 8488C).", "Our DFT code, r²SCAN DFPT Γ-point phonons with their ground state (2 atoms, 5×5×5 k-mesh): 31 s on 4 vCPUs (Intel Xeon Platinum 8259CL).", "pydefect, finite-size charge corrections, 46 runs: 2 to 4 s each on 4 vCPUs (Intel Xeon), summing to 98 s.", "Its runs, timed or not, include those on the perfect crystal, and any on an element, but not those behind its hull of competing phases."]}}